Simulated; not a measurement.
{"formula": "C10H14S2", "space_group": "C2/c", "property": "Bader charges", "method": {"name": "r²SCAN+rVV10, with Bader's analysis of the density", "program": "our DFT code", "known_error": "In our tests on over 100 crystals, our DFT code's and VASP's mean charges of an element differed by 0.01 e in the median, and by about 0.3 e at most, in perchlorates, where our DFT code's match a calculation with all the electrons."}, "notes": ["Sites are numbered by element in the order of the structure's list, and are given only where an element's atoms differ by 0.05 e or more.", "A Bader charge is not an oxidation state: in a salt it's usually smaller, and in an alloy it also counts how the atoms share the space.", "Our own script averages the atoms' charges, and gives any maximum of the density on a bond between two like atoms of a non-metal or metalloid to those atoms.", "The remaining notes are on the crystal's structure and ground state.", "In a crystal of molecules, the gap in r²SCAN+rVV10 was typically 35 to 45% narrower than by G₀W₀ in our tests."], "values": {"mean_charges_e": {"C": -0.07, "H": 0.06, "S": -0.04}, "charges_of_unlike_sites_e": {"C1": -0.05, "C2": -0.02, "C3": -0.05, "C4": -0.09, "C5": -0.15}, "mean_basin_volumes_Å3": {"C": 10.5, "H": 6.4, "S": 25.7}}, "structure": {"cell": {"a": 14.656, "b": 7.828, "c": 9.251, "beta": 110.45}, "sites": [["C", "8f", 0.0343, 0.065, 0.2137], ["C", "8f", 0.0353, 0.3753, 0.2146], ["C", "8f", 0.069, 0.2194, 0.1795], ["C", "8f", 0.0769, 0.4629, 0.6771], ["C", "8f", 0.2475, 0.4644, 0.422], ["H", "8f", 0.0207, 0.3662, 0.6287], ["H", "8f", 0.0612, 0.0542, 0.6842], ["H", "8f", 0.1121, 0.4888, 0.5929], ["H", "8f", 0.1232, 0.2207, 0.1242], ["H", "8f", 0.191, 0.0141, -0.0173], ["H", "8f", 0.2112, 0.3658, 0.4653], ["H", "8f", 0.227, 0.0904, 0.6657], ["S", "8f", 0.1658, 0.3596, 0.845]], "relaxed_in": "r²SCAN+rVV10", "starting_structure": "a measured one from the Crystallography Open Database"}, "ground_state": {"method": "r²SCAN+rVV10", "program": "our DFT code", "energy_above_hull_meV_per_atom": 100, "magnetic_order": "none"}, "run_times": {"this_property": ["Our DFT code, r²SCAN+rVV10 single point with Bader charges (52 atoms, 72 k-points): 24 s on 16 vCPUs (Intel Xeon)."]}}